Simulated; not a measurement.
{"property": "capture of carriers at a defect's level", "host": "Hf₀.₅Zr₀.₅O₂ in hafnia's polar orthorhombic form, with Hf and Zr in alternate (001) planes", "formula": "HfZrO4", "space_group": "Pc", "defect": "Al on a site of Zr next to C on a site of O", "symbol": "Al_Zr–C_O", "level": "(-1/-2)", "lies_on": "site 1 of O's 4 kinds (1 Hf and 2 Zr at a mean 2.11 Å in the crystal)", "method": "Every value is calculated by DFT, and not measured, in our plane-wave PAW DFT code. Each is under its method's name: the screened hybrid HSE06; DD-r²SCAN, which is r²SCAN with a share of 1/ε∞ = 0.205 of unscreened exact exchange; the middle-range hybrid HISS; or plain r²SCAN, whose gap is too narrow. The cell has 144 sites, on r²SCAN's lattice, with one mean-value k-point and smooth cutoffs centred on 510 eV (HSE06 and HISS) and 540 eV (DD-r²SCAN and r²SCAN). Each charge's start came from a search of many sites, shapes and spins in r²SCAN and HSE06, on an earlier build. HSE06 relaxed those starts. To find two states that a downhill path joins, one charge's structure is then given the other charge and relaxed. Each method relaxed both states at those spins, and followed each along the line through the minima, with closed shells kept unpolarised. Lower electronic states were searched for at both minima's structures, and not at the other points. The points take a looser SCF tolerance than the default, which moved a test's energy by under 0.2 meV. Where the carrier leaves its orbital on the defect, the difference of the two curves is extended as a straight line. Levels have Kumagai and Oba's correction (Phys. Rev. B 89, 195205), and count from that method's own band edges. The ions beyond the cell are added, as a second vibration that a point charge displaces, to the relaxation energies, Huang–Rhys factors, light, barriers and cross-sections. Cross-sections follow Alkauskas, Yan and Van de Walle (Phys. Rev. B 90, 075202), on each method's anharmonic curves. All take HSE06's electron–phonon coupling with the bands within 26 meV of the edge, uncorrected for the cell's charge, and a point charge's Sommerfeld factor at HSE06's harmonic mean mass. That analysis is by our own code. There is no spin–orbit coupling, dispersion term, vibrational entropy or narrowing of the gap by vibrations.", "lab_check": {"result": "This kind missed most of the marks that were set before it was compared with measurements. Only its levels passed. The figures are HSE06's, mostly for Si, Ge and GaN, and no gate oxide or silicon nitride was checked.", "levels": "Passed in HSE06 and DD-r²SCAN, and missed in the other two. 55 of 57 were found, and missed by 0.13 eV on average (10% of the gap), and by up to 0.67. DD-r²SCAN's missed by 0.13, HISS's by 0.18 and r²SCAN's by 0.28. Differences within a host missed by 0.14 eV, which is 90% of their mean size, though those over 0.2 eV had the right sign in 93% of pairs. The only three in oxides (Ga₂O₃ and ZnO) were all about 0.4 eV too shallow (34 to 71% of their depth). HSE06's gaps of GaN and AlN are 8% too narrow, and the other hybrids' 5 to 16% too wide. Oxides' gaps may be further off.", "relaxation_energies": "Missed. 20 were too large by 0.17 eV on average (53% of the measured mean), as an offset and not a factor, and the other hybrids' were larger still. In GaN about 0.07 eV of that comes from how the measured ones are defined. Changes within a host were good to 28%, and those over 0.1 eV had the right sign in 96% of pairs. Ten phonon energies were 37% too low, largely as they leave out the ions beyond the cell.", "light": "Missed. All 16 energies were too low, by 0.45 eV on average (17%; DD-r²SCAN's missed by 12% and HISS's by 11%) and by up to 1.3 in ZnO, though changes over 0.2 eV within a host all had the right sign. Ten widths in GaN were within 11% on average, but their order was unreliable.", "cross_sections": "Missed badly. 30 of 44 got a value. The 16 that release under three times their relaxation energy were off by a median factor of 10, and by up to 10⁵. The other 14 were off by a median factor of about 6,000, and by up to 10¹⁰ or more, nearly all too low, as were all 7 at attractive centres.", "barriers": "Missed. The cross-sections' own had a value for only 11, which missed by 0.02 eV on average, or as much as their size. Of the 16 classical barriers on the curves, 8 were under 0.1 eV, and the rest were 0.12 to 2.3 eV. So a high barrier or a small cross-section here doesn't show that the real capture is slow."}, "known_error": "A random sample, of 69 levels of 25 defects, was repeated in HSE06 in a cell about twice as large, at one k-point. In gaps over 2 eV the levels moved by 0.3% of the gap on average, the relaxation energies by 1.5% of their mean and the barriers by 5% of theirs. In narrower gaps those were 1.3%, 7% and 27%, the last mostly in a few cases. Cross-sections typically moved under twofold, but at worst by over 10⁵ (in Ge). By the later, fuller set of those repeats, about one in nine distances between the minima, and one in seven Huang–Rhys factors, moved by 10% or more. Searching 26 crossings in all coordinates changed their barriers by about 20% of their mean, and lowered 5 by over 0.1 eV. In a small cell, VASP's HSE06 repeated 172 sums of the two relaxation energies to 0.3% of their mean in the wider gaps, and to 0.5% in the narrower. In one more it ended in another electronic state, and was 55% higher. A barrier that rests on an extended curve is rough. Searching 61 defects again, with three times the random moves, found a lower state at 7 of their 183 stable charges (4%).", "definitions": "Q is the mass-weighted distance along the straight line from the higher charge's minimum (x = 0) to the lower's (x = 1). A charge's relaxation energy is its energy at the other's structure above its own minimum. Its phonon energy is from the cell's curvature along Q about that minimum, and its Huang–Rhys factor counts the phonons in its relaxation. A barrier on the curves is the least classical energy at which the two states meet, with the carrier at its band's edge. Tunnelling or a crossing off the line can make a real activation energy far lower, and a repulsive centre's field adds to it. Marcus's is (released − λ)²/4λ, for the mean relaxation energy λ, where the two are within twofold. A capture is inverted if it releases more than the final charge's relaxation energy. Light's energies are vertical ones, between the level and that band's edge. They're given where they lie in the gap and both charges keep the carrier on the defect, and don't show that it glows. A width is at half height, for a Gaussian. It takes one vibration along the line for all those in the cell, and so is narrower than they would give wherever soft and stiff ones both take part. A cross-section is for direct capture by many phonons alone, into one final structure, and is the coefficient over √(3kT/m), with the density-of-states mass. It leaves out capture through excited or hydrogen-like states, other vibrations, Auger capture and light, so a real one can be far larger. The carrier is taken to be in its band, though many oxides trap holes by themselves. A host's atom between the sites, with an empty site beside it, has sometimes just swung aside by about 1 Å, with its bonds whole. A small v is a vacancy.", "notes_with_values_in_HSE06_unless_they_name_another_method": ["In this host HSE06 traps a hole with no defect, about 0.35 eV from its band's edge. So a defect binds one only by as much as its level is deeper than that.", "Some of these results are doubtful; see the notes after them."], "band_gap_eV": {"HSE06": 5.62, "DD-r²SCAN": 6.33, "HISS": 6.49, "r²SCAN": 4.47}, "level_above_valence_band_eV": {"HSE06": 3.24, "DD-r²SCAN": 3.52, "HISS": 3.88, "r²SCAN": 2.39}, "distance_between_the_minima_u½Å": {"HSE06": 2.52, "DD-r²SCAN": 2.44, "HISS": 2.41, "r²SCAN": 2.4}, "longest_move_of_an_atom_Å": {"HSE06": 0.24, "DD-r²SCAN": 0.21, "HISS": 0.19, "r²SCAN": 0.22}, "part_of_each_relaxation_energy_from_ions_beyond_the_cell_eV": 0.29, "states": [{"charge": -1, "net_spin_μB": 0, "structure_in_HSE06": "One Al lies 0.33 Å from a 7-fold site of Zr, with 5 O at 1.95 to 2.07 Å and 1 C at 2.02 Å. One C lies 0.30 Å from a 3-fold site of O, with 1 Al at 2.02 Å, 1 Zr at 2.30 Å, 1 Hf at 2.32 Å and 8 O at 2.46 to 2.96 Å. Those two atoms are 2.02 Å apart.", "relaxation_energy_eV": {"HSE06": 1.11, "DD-r²SCAN": 1.13, "HISS": 1.18, "r²SCAN": 1.02}, "phonon_energy_meV": {"HSE06": 32, "DD-r²SCAN": 34, "HISS": 35, "r²SCAN": 32}, "Huang_Rhys_factor": {"HSE06": 29.0, "DD-r²SCAN": 28.0, "HISS": 29.0, "r²SCAN": 26.0}}, {"charge": -2, "net_spin_μB": 1, "structure_in_HSE06": "One Al lies 0.33 Å from a 7-fold site of Zr, with 5 O at 1.94 to 2.13 Å and 1 C at 1.99 Å. One C lies on a 3-fold site of O, with 1 Al at 1.99 Å, 1 Zr at 2.17 Å, 1 Hf at 2.20 Å and 3 O at 2.72 to 2.76 Å. Those two atoms are 1.99 Å apart.", "relaxation_energy_eV": {"HSE06": 1.22, "DD-r²SCAN": 1.19, "HISS": 1.2, "r²SCAN": 1.12}, "phonon_energy_meV": {"HSE06": 36, "DD-r²SCAN": 37, "HISS": 37, "r²SCAN": 36}, "Huang_Rhys_factor": {"HSE06": 29.0, "DD-r²SCAN": 28.0, "HISS": 28.0, "r²SCAN": 27.0}}], "electron_capture": {"reaction": "Al_Zr–C_O(-1) + e⁻ → Al_Zr–C_O(-2)", "centre": "repulsive", "energy_released_eV": {"HSE06": 2.38, "DD-r²SCAN": 2.81, "HISS": 2.61, "r²SCAN": 2.07}, "Marcus's_barrier_eV": {"HSE06": 0.32, "DD-r²SCAN": 0.58, "HISS": 0.42, "r²SCAN": 0.23}, "emitted_light_eV": {"HSE06": 1.16, "DD-r²SCAN": 1.62, "HISS": 1.41, "r²SCAN": 0.95}, "its_width_at_0_K_eV": {"HSE06": 0.56, "DD-r²SCAN": 0.55, "HISS": 0.55, "r²SCAN": 0.54}, "absorbed_light_that_frees_the_carrier_eV": {"HSE06": 3.5, "DD-r²SCAN": 3.94, "HISS": 3.79, "r²SCAN": 3.09}, "doubts_on_the_cross_section": "With the coupling at Al_Zr–C_O(-1) instead, HSE06 gives 3.1e-21 cm².", "direct_multiphonon_cross_section_at_300_K_cm²": {"HSE06": 7.8e-20, "DD-r²SCAN": 1.6e-22, "HISS": 1.9e-21, "r²SCAN": 4e-19}, "its_range_among_the_hybrids_in_decades": 2.7, "in_HSE06": {"coupling_eV_per_u½Å": 0.013, "coupling_taken_at": "Al_Zr–C_O(-2)", "Sommerfeld_factor_at_300_K": 0.015, "coefficient_at_300_K_cm³_per_s": 6.8e-13, "cross_section_cm²": {"150 K": 4.3e-21, "450 K": 5.2e-19}, "its_activation_energy_near_300_K_eV": 0.12}}, "hole_capture": {"reaction": "Al_Zr–C_O(-2) + h⁺ → Al_Zr–C_O(-1)", "centre": "attractive", "energy_released_eV": {"HSE06": 3.24, "DD-r²SCAN": 3.52, "HISS": 3.88, "r²SCAN": 2.39}, "Marcus's_barrier_eV": {"HSE06": 0.92, "DD-r²SCAN": 1.2, "HISS": 1.53, "r²SCAN": 0.41}, "emitted_light_eV": {"HSE06": 2.12, "DD-r²SCAN": 2.39, "HISS": 2.7, "r²SCAN": 1.37}, "its_width_at_0_K_eV": {"HSE06": 0.53, "DD-r²SCAN": 0.54, "HISS": 0.56, "r²SCAN": 0.51}, "absorbed_light_that_frees_the_carrier_eV": {"HSE06": 4.46, "DD-r²SCAN": 4.71, "HISS": 5.08, "r²SCAN": 3.52}, "doubts_on_the_cross_section": "An attractive centre often captures much faster through its hydrogen-like states.", "direct_multiphonon_cross_section_at_300_K_cm²": {"HSE06": 1.6e-23, "DD-r²SCAN": "under 1e-24", "HISS": "under 1e-24", "r²SCAN": 2.1e-18}, "in_HSE06": {"coupling_eV_per_u½Å": 0.024, "coupling_taken_at": "Al_Zr–C_O(-1)", "Sommerfeld_factor_at_300_K": 18.0, "coefficient_at_300_K_cm³_per_s": 1.2e-16, "cross_section_cm²": {"150 K": 1.7e-24, "450 K": 2.7e-22}, "its_activation_energy_near_300_K_eV": 0.15}}, "agreement_between_methods": {"the_level_lies": {"in the gap's upper half": "HSE06, DD-r²SCAN, HISS and r²SCAN"}, "the_lower_barrier_on_the_curves_is": {"the electron's": "HSE06, DD-r²SCAN, HISS and r²SCAN"}, "the_electron's_capture_is": {"inverted": "HSE06, DD-r²SCAN, HISS and r²SCAN"}, "the_hole's_capture_is": {"inverted": "HSE06, DD-r²SCAN, HISS and r²SCAN"}, "range_of_λ_among_the_hybrids_as_percent_of_its_mean": 2}, "atoms_in_HSE06": {"orbital_that_takes_the_carrier": "By Löwdin's projections at x = 0.5 and one k-point, which can make like atoms differ, it has 64% on C1 (mostly p), 6% on Hf1 (mostly d), 6% on O6 (mostly p) and 5% on Zr1 (mostly d), and 1% on the half of the atoms that is furthest from the defect.", "bonds_and_near_distances_that_change_most_Å_from_-1_to_-2": ["Zr2–O6 2.353 → 2.150", "Zr1–C1 2.302 → 2.172", "Hf1–C1 2.324 → 2.197", "O9–Hf1 2.325 → 2.431", "Zr1–O8 2.135 → 2.225", "Zr1–O7 2.306 → 2.388"], "columns": "atom | place at x = 0, in Å from the defect's middle | move to x = 1, in Å | moments at x = 0 and 1, in μB | Bader charges likewise", "nearest_atoms": ["Al1 | -0.52 0.73 0.46 | -0.01 -0.09 -0.01 | 0.00 0.03 | 2.54 2.53", "C1 | 0.52 -0.73 -0.46 | -0.02 -0.08 0.01 | 0.00 0.57 | -1.28 -1.70", "O1 | -0.90 -0.30 2.08 | -0.01 0.00 0.02 | 0.00 0.01 | -1.46 -1.47", "O2 | -1.60 2.00 1.47 | 0.01 -0.01 -0.02 | 0.00 0.00 | -1.46 -1.46", "O3 | 0.95 1.67 1.37 | 0.02 -0.02 0.00 | 0.00 0.00 | -1.47 -1.46", "O4 | -2.05 -0.30 -0.43 | -0.10 0.04 0.01 | 0.00 0.03 | -1.41 -1.42", "O5 | -1.28 2.00 -1.00 | -0.01 -0.01 -0.02 | 0.00 0.00 | -1.46 -1.46", "Zr1 | 2.29 -2.04 0.24 | -0.05 0.09 -0.03 | 0.00 0.08 | 2.62 2.56", "Hf1 | 0.04 -1.96 -2.37 | 0.01 0.04 0.09 | 0.00 0.08 | 2.68 2.63", "O6 | 2.95 -0.30 -0.54 | 0.24 0.00 0.00 | 0.00 0.05 | -1.33 -1.37", "O7 | 3.90 -3.01 -1.09 | 0.01 -0.01 -0.03 | 0.00 0.00 | -1.39 -1.39", "O8 | 3.70 -3.03 1.49 | 0.01 0.01 -0.01 | 0.00 0.00 | -1.39 -1.40", "O9 | -1.60 -3.04 -3.61 | -0.02 -0.02 -0.02 | 0.00 0.00 | -1.39 -1.38", "Zr2 | 4.95 0.69 0.21 | 0.02 -0.01 -0.02 | 0.00 0.01 | 2.73 2.73"]}, "curves_in_HSE06": {"columns": "x | Q in u½Å | the cell's energy in eV above its own minimum, of Al_Zr–C_O(-1) | of Al_Zr–C_O(-2). Brackets mark a point that the curve leaves out, as one charge's electrons are changing their state there or before it, and a dash one that wasn't obtained.", "points": ["-1.86 | -4.67 | 2.593 | –", "-1.35 | -3.41 | 1.396 | (3.858)", "-0.88 | -2.21 | 0.595 | 3.097", "-0.42 | -1.05 | 0.136 | 1.827", "0.00 | 0.00 | 0.000 | 0.934", "0.25 | 0.63 | 0.050 | 0.535", "0.50 | 1.26 | 0.202 | 0.242", "0.75 | 1.89 | 0.459 | 0.062", "1.00 | 2.52 | 0.827 | 0.000", "1.38 | 3.47 | 1.604 | 0.149", "1.76 | 4.42 | 2.659 | 0.612", "2.13 | 5.36 | 3.985 | 1.412", "2.51 | 6.33 | (5.617) | 2.611"]}, "host_crystal": {"primitive_cell_Å": ["0.0000 5.0511 0.0000", "-0.0077 0.0000 5.0781", "5.2654 0.0000 -0.0080"], "supercell_matrix": [[-2, 1, -1], [1, -2, -1], [-1, -2, 1]], "nearest_image_Å": 12.5, "means_over_directions_in_r²SCAN": {"optical_permittivity": 4.88, "static_permittivity": 23.6, "mean_longitudinal_optical_phonon_meV": 83}, "masses_of_one_band_and_valley_in_HSE06": {"electron": {"density_of_states": 1.8, "harmonic_mean": 1.8}, "hole": {"density_of_states": 2.5, "harmonic_mean": 1.7}}}, "notes_on_the_results": {"notes_with_values_in_HSE06_unless_they_name_another_method": ["This Al_Zr–C_O(-1) lies 0.31 eV above the lowest that was found at that charge, and so is metastable. The level between the two charges' lowest states is at 3.55 eV from the valence band's edge.", "Al_Zr–C_O(-1) is never the lowest charge (a negative U), by at least 0.15 eV: 0 and -3 are equal at 3.64 eV from the valence band's edge, though their lowest states and its own aren't all on one kind of site.", "At its own structure Al_Zr–C_O(-1) has a lower electronic state than the one whose values are given: by 0.08 eV in HSE06 (net spin 0 μB), 0.23 eV in DD-r²SCAN (net spin 0 μB), 0.16 eV in HISS (net spin 0 μB) and 0.16 eV in r²SCAN (net spin 0 μB).", "At the other charge's structure Al_Zr–C_O(-1) has a lower electronic state than the one whose values are given: by 0.30 eV in HSE06 (net spin 2 μB), 0.45 eV in DD-r²SCAN (net spin 2 μB), 0.39 eV in HISS (net spin 2 μB) and 0.34 eV in r²SCAN (net spin 0 μB).", "Al_Zr–C_O(-2) is never the lowest charge (a negative U), by at least 0.06 eV: 0 and -3 are equal at 3.64 eV from the valence band's edge, though their lowest states and its own aren't all on one kind of site."]}, "run_times": ["HSE06 relaxation and search for lower electronic states in our DFT code, 4 runs (144 atoms): 30 to 233 s each on one H100.", "HSE06 in our DFT code: both charges' relaxations, the points of both curves, and the searches for lower electronic states (144 atoms): 478 s on one H100.", "HSE06 relaxation of the perfect supercell, and band edges in the primitive cell, in our DFT code (144 atoms): 24 s on one H200.", "HSE06 electron–phonon couplings with the band edges in our DFT code (144 atoms): 150 s on one H100.", "DD-r²SCAN in our DFT code: both charges' relaxations, the points of both curves, and the searches for lower electronic states (144 atoms): 486 s on one H100.", "DD-r²SCAN relaxation of the perfect supercell, and band edges in the primitive cell, in our DFT code (144 atoms): 24 s on one H200.", "HISS in our DFT code: both charges' relaxations, the points of both curves, and the searches for lower electronic states (144 atoms): 517 s on one H100.", "HISS relaxation of the perfect supercell, and band edges in the primitive cell, in our DFT code (144 atoms): 34 s on one H200.", "r²SCAN in our DFT code: both charges' relaxations, the points of both curves, and the searches for lower electronic states (144 atoms): 2,528 s on 32 vCPUs (AMD EPYC 9755).", "r²SCAN relaxation of the perfect supercell, and band edges in the primitive cell, in our DFT code (144 atoms): 17 s on 32 vCPUs (AMD EPYC)."]}